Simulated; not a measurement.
{"formula": "La2Cu2As3O", "space_group": "P2_1/m", "property": "relaxed structure and formation energy", "method": {"name": "r²SCAN", "program": "dft", "known_error": "On compounds other than oxides and halides in our tests, it missed measured formation enthalpies by 0.06 eV per atom and volumes by 1.6% on average. Its competing phases and elements may have used any of our builds. Put on one zero, their energies agreed within 0.13 meV per atom in nine of ten, but about one magnetic run in fifty ended in another state."}, "notes": ["A learned potential took the relaxation's first steps, and DFT finished it. No distortion of lower symmetry was looked for, except any that an order of spins or orbitals brings, so the crystal may be unstable against one.", "The hull is built from a list of measured and predicted phases of these elements, in the same method. Most of those were relaxed by a learned potential and then loosely by DFT, which in a few left the potential's cell as it was.", "In our tests the cohesive energies of 22 transition metals missed by 0.4 eV per atom on average, and a compound carries its elements' errors in proportion.", "The states at the Fermi level are averaged over about 0.1 eV.", "A label such as La1 counts that element's sites, in the structure's order.", "The formation energy is relative to double hcp La, fcc Cu, black As (not its usual form) and O₂ molecules.", "Our list of phases has no other structure of this formula, so none was compared.", "r²SCAN binds monovalent Cu in oxides too weakly against divalent Cu and the metal, by about 0.1 eV for each Cu atom in our test against measurement. So it makes Cu₂O unstable against CuO and Cu, though the real one is stable."], "structure": {"cell": {"a": 4.07, "b": 4.034, "c": 19.094, "beta": 90.71}, "sites": [["La", "2e", 0.2306, 0.25, 0.1324], ["La", "2e", 0.2537, 0.25, 0.5647], ["Cu", "2e", 0.7351, 0.25, 0.2717], ["Cu", "2e", 0.7608, 0.25, 0.7289], ["As", "2e", 0.2397, 0.25, 0.3408], ["As", "2e", 0.2656, 0.25, 0.8067], ["As", "2e", 0.6957, 0.25, 0.0022], ["O", "2e", 0.75, 0.25, 0.5003]], "relaxed_in": "r²SCAN", "before_relaxation": {"source": "a guess, made by putting other elements into another crystal's structure, and relaxing or resizing it with learned potentials", "space_group": "P2_1/m", "cell": {"a": 4.068, "b": 4.05, "c": 18.804, "beta": 90.48}, "sites": [["La", "2e", 0.2345, 0.25, 0.1335], ["La", "2e", 0.2532, 0.25, 0.5654], ["Cu", "2e", 0.7415, 0.25, 0.2724], ["Cu", "2e", 0.7581, 0.25, 0.7279], ["As", "2e", 0.244, 0.25, 0.3418], ["As", "2e", 0.2611, 0.25, 0.8082], ["As", "2e", 0.6952, 0.25, 0.0018], ["O", "2e", 0.7499, 0.25, 0.5002]]}}, "values": {"formation_energy_eV_per_atom": -1.462, "energy_above_hull_meV_per_atom": 7, "cohesive_energy_eV_per_atom": 4.85, "band_gap_eV": 0.0, "states_at_fermi_level_per_eV_per_atom": 0.48, "unenhanced_sommerfeld_coefficient_mJ_per_K2_per_mol_of_atoms": 1.12, "density_g_per_cm3": 6.84, "volume_Å3_per_atom": 19.59, "magnetic_order": "none", "dimensions_of_bonding": 3, "is_polar": false, "nearest_neighbours_Å": {"La–O": 2.37, "Cu–As": 2.42, "As–As": 2.57, "La–As": 3.09}, "neighbours": {"La1": "8 As (4 at 3.09, 1 at 3.14 and 3 at 3.28 Å), 4 Cu (2 at 3.33, 1 at 3.34 and 1 at 3.36 Å) and 4 La (2 at 4.03 and 2 at 4.07 Å) [1 more As at 3.98 Å]", "La2": "4 O (2 at 2.37 and 2 at 2.38 Å) and 4 As (2 at 3.38 and 2 at 3.39 Å) [LaO₄As₄ square antiprism]", "Cu1 and Cu2": "4 As at 2.42 to 2.52 Å, 4 Cu at 2.85 to 2.88 Å and 2 La at 3.33 to 3.36 Å [CuAs₄ tetrahedron, angles 107 to 114°]", "As1": "4 Cu (3 at 2.42 and 1 at 2.43 Å) and 4 La (2 at 3.38 and 2 at 3.39 Å)", "As2": "4 Cu (2 at 2.51 and 2 at 2.52 Å) and 4 La at 3.09 Å", "As3": "2 As at 2.57 Å (103° apart) and 4 La (1 at 3.14 and 3 at 3.28 Å)", "O": "4 La (2 at 2.37 and 2 at 2.38 Å)"}, "shortest_distances_of_other_pairs_Å": {"La–La": 3.78}, "lowest_mixture_of_other_formulas": [{"formula": "La3Cu4As4O2", "space_group": "I4/mmm", "share_of_atoms": 0.542, "formation_energy_eV_per_atom": -1.514, "structure_is_by_analogy": true}, {"formula": "La2CuAs3O", "space_group": "Pnma", "share_of_atoms": 0.292, "formation_energy_eV_per_atom": -1.655, "structure_is_by_analogy": true}, {"formula": "LaCuAs2", "space_group": "Fmm2", "share_of_atoms": 0.167, "formation_energy_eV_per_atom": -0.994, "structure_is_by_analogy": true}], "energy_above_that_mixture_meV_per_atom": 7}, "notes_on_the_results": {"notes": ["Through its 8 As, La1 shares faces with 4 La, edges with 4 La and 4 Cu, and corners with 4 La and 8 Cu. Through its 4 As and 4 O, La2 shares faces with 4 La, edges with 4 La and 4 Cu, and corners with 4 La and 8 Cu. Through its 4 As, each Cu shares edges with 4 La and 4 Cu, and corners with 8 La and 4 Cu (Cu–As–Cu 107 to 114°).", "The relaxed crystal is itself among the listed phases, one built by analogy with a form of U₂Cu₂As₃O.", "No lower state came from starting with parallel or opposed spins."]}, "run_times": {"relaxation_and_ground_state": ["The learned potential PET-MAD, first guess at the structure, which DFT may not use (16 atoms): 16 s on 4 vCPUs (AMD EPYC).", "r²SCAN single point, 5 runs (16 atoms): from 17 s (98 k-points, light settings) to 34 s (30 k-points, spin-polarised) on 4 vCPUs (AMD EPYC), summing to 2.3 min.", "r²SCAN single point, 10 runs: from 11 s (16 atoms, 98 k-points, spin-polarised, light settings) to 36 s (32 atoms, 50 k-points, spin-polarised, light settings) on 16 vCPUs (AMD EPYC), summing to 3.6 min.", "r²SCAN relaxation (16 atoms, 128 k-points, 7 steps): 29 s on 16 vCPUs (AMD EPYC).", "r²SCAN single point with band energies (16 atoms, 140 k-points, bands at 188 k-points): 25 s on 16 vCPUs (AMD EPYC).", "Together these used 83 vCPU-minutes."]}}